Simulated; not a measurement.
{"formula": "BaTi6O13", "space_group": "P-1", "property": "surface energy and band edges", "of": {"face": "(0 0 1)", "terminations": ["2 O, with Ti at 0.88 Å beneath it as cut", "BaO, with 3 O at 0.12 Å beneath it as cut"]}, "method": {"name": "r²SCAN on a slab, with HSE06 for the band edges that are marked so", "program": "dft", "known_error": "In our tests on ten faces, ionisation energies were on average 0.4 eV off in HSE06 and 0.8 in r²SCAN, and up to 1.1 and 1.7 too low (MgO), and seven faces' affinities 0.3 and 0.4 eV off on average, and up to 0.9 and 1.2; the surface energy is untested."}, "notes": ["The band edges are the crystal's own, and leave out the face's states in the gap, which either side may hold.", "The cut parts a slightly buckled plane of atoms, and a face that ends in the whole plane can have very different values.", "The cut breaks 14.2 Ba–O (2.81 to 3.23 Å) and 10.1 Ti–O (1.80 to 2.07 Å) bonds per nm², for the two new faces together.", "The slab's two sides differ, so its energy and stress are their means, and any pair of numbers is in the order of the terminations.", "The slab is bare and stoichiometric. A learned potential (PET-OMat) chose its cut and starting positions, from which r²SCAN relaxed it, with its middle held. A reconstruction may have been missed.", "The remaining notes are on the crystal's structure and ground state.", "In a wide-gap oxide of Ti, V, Nb, Ta, Mo or W, the gap in r²SCAN is typically 0 to 15% below the measured edge of absorption, by our tests."], "caution": "Some of these results are doubtful; see the notes after them.", "values": {"mean_surface_energy_J_per_m2": 1.03, "ionisation_energy_eV": [7.48, 6.71], "electron_affinity_eV": [4.34, 3.57], "ionisation_energy_hse06_eV": [8.22, 7.48], "electron_affinity_hse06_eV": [3.92, 3.17], "filled_surface_states_above_valence_top_eV": 0.12, "mean_tensile_surface_stress_averaged_over_directions_N_per_m": -0.3, "outer_atoms_move_out_from_slab_middle_A": [{"O": {"least": -0.17, "greatest": -0.06}}, {"Ba": -0.18, "O": 0.04}]}, "structure": {"cell": {"a": 7.481, "b": 7.538, "c": 9.893, "alpha": 72.44, "beta": 74.54, "gamma": 60.98}, "sites": [["Ba", "2i", 0.1757, 0.0313, 0.1307], ["Ti", "2i", 0.0919, 0.1554, 0.503], ["Ti", "2i", 0.1813, 0.3715, 0.7517], ["Ti", "2i", 0.2548, 0.5079, 0.2793], ["Ti", "2i", 0.2908, 0.5411, 0.9809], ["Ti", "2i", 0.3692, 0.7247, 0.5028], ["Ti", "2i", 0.4218, 0.9164, 0.7682], ["O", "2i", 0.0472, 0.4147, 0.3743], ["O", "2i", 0.0628, 0.6754, 0.1405], ["O", "2i", 0.1017, 0.8739, 0.5995], ["O", "2i", 0.1302, 0.542, 0.8721], ["O", "2i", 0.1909, 0.7115, 0.3767], ["O", "2i", 0.2236, 0.1513, 0.6397], ["O", "2i", 0.2406, 0.8288, 0.8904], ["O", "2i", 0.3317, 0.9899, 0.3875], ["O", "2i", 0.3442, 0.2925, 0.1395], ["O", "2i", 0.3734, 0.1308, 0.853], ["O", "2i", 0.3818, 0.4457, 0.6092], ["O", "2i", 0.4446, 0.5828, 0.117], ["O", "2i", 0.4827, 0.2763, 0.3666]], "relaxed_in": "r²SCAN", "starting_structure": "a measured one from the Crystallography Open Database", "slab": {"atoms": 120, "thickness_A": 28.0, "surface_cell": {"a": 7.48, "b": 7.54, "gamma": 61.0}}}, "ground_state": {"method": "r²SCAN", "program": "dft", "energy_above_hull_meV_per_atom": 1, "magnetic_order": "none"}, "notes_on_the_results": {"notes": ["Relaxing moves Ti atoms by up to 1.1 Å, so the values are of a face that has rearranged, and may no longer end as it was cut."]}, "run_times": {"this_property": ["The learned potential PET-OMat, first guess at the structure, which DFT may not use (40 atoms): 13 s on 4 vCPUs (AMD EPYC).", "The learned potential PET-OMat, screening and relaxations of candidate slabs, 4 runs: from 2.2 min (at most 128 atoms, 1 face) to 10 min (at most 128 atoms, 12 faces) on 16 vCPUs (AMD EPYC), summing to 23 min.", "r²SCAN relaxation in a fixed cell, 6 runs (cell with vacuum): from 48 s (80 atoms, 6 k-points, 7 steps) to 2.6 min (120 atoms, 9 k-points, 8 steps) on 16 vCPUs (AMD EPYC), summing to 8.6 min.", "r²SCAN single point, 13 runs: from 9 s (40 atoms, 24 k-points) to 81 s (120 atoms, 9 k-points, cell with vacuum) on 16 vCPUs, summing to 7.7 min.", "r²SCAN single point with band energies, 5 runs: from 8 s (40 atoms, 18 k-points, bands at 1 k-point) to 3.2 min (120 atoms, 6 k-points, bands at 17 k-points, cell with vacuum) on 16 vCPUs, summing to 8.2 min.", "HSE06 single point with band energies (40 atoms, 18 k-points, bands at 5 k-points): 56 s on 16 vCPUs (AMD EPYC).", "HSE06 single point, 2 runs (80 atoms, 4 k-points, cell with vacuum): 29 to 32 min each on 32 vCPUs (AMD EPYC).", "HSE06 single point (80 atoms, 4 k-points, cell with vacuum): 35 min on 16 vCPUs (AMD EPYC).", "Together these used 55 vCPU-hours.", "These runs were for 3 cuts of its faces together."]}}